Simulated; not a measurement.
{"formula": "RbAl(SO4)2", "space_group": "P-3m1", "property": "large polarons", "method": {"name": "r²SCAN, by Fröhlich's model and Feynman's solution of it, from the band masses, the Born charges and the vibrations at Γ", "program": "dft", "known_error": "In our tests on six simple semiconductors and halides, the electrons' coupling lay within 20% of the value that follows from measurements in five (listed by Devreese, arXiv:cond-mat/0004497) and was half of it in CuCl (whose measured phonon we took from memory), and holes, edges of d or f bands and compounds of Pb, Bi or Po weren't tested."}, "notes": ["Masses are in electron masses, at the polar phonons' energy from each band edge, and α is the Fröhlich coupling. The model leaves out short-range forces, which can trap a carrier whatever its α.", "Here k is in the reciprocal vectors of the cell that is given.", "The remaining notes are on the crystal's structure and ground state.", "The gap in r²SCAN is typically 20 to 30% too narrow, by our tests."], "caution": "Some of these results are doubtful; see the notes after them.", "structure": {"cell": {"a": 4.993, "c": 7.994}, "sites": [["Rb", "1a", 0, 0, 0], ["Al", "1b", 0, 0, 0.5], ["S", "2d", "1/3", "2/3", 0.297], ["O", "2d", "1/3", "2/3", 0.1159], ["O", "6i", 0.1727, 0.8273, 0.359]], "relaxed_in": "r²SCAN", "starting_structure": "a calculated one from the Materials Cloud three-dimensional crystals database, as copied in the data set Massive Atomic Diversity"}, "values": {"electron_frohlich_coupling": null, "electron_polaron_binding_meV": null, "electron_polaron_mass_m_e": null, "hole_frohlich_coupling": null, "hole_polaron_binding_meV": null, "hole_polaron_mass_m_e": null, "mean_longitudinal_polar_phonon_meV": null}, "ground_state": {"method": "r²SCAN", "program": "dft", "energy_above_hull_meV_per_atom": 35, "magnetic_order": "none"}, "notes_on_the_results": {"notes": ["A vibration at Γ is imaginary, at 139i cm⁻¹, so the crystal would distort. That vibration's kinetic energy is 100% O.", "ε∞ is 2.26. What follows is for the undistorted crystal, and leaves out any vibration that stays imaginary with the long wave's own field. By the others, 1/ε∞ − 1/ε₀, as a mean over directions, is 0.270. The longitudinal polar modes that screen most lie between 12 and 160 meV. One mean stands for them only roughly. Of all this, only ε∞ counts as a value.", "Electrons, at Γ: the conductivity mass is 0.52, and α uses ⟨√m⟩² = 0.52. Summed over the polar modes, α is 3.35, and with a mean phonon of 56 meV the length √(ħ/2mω) is 11.4 Å. The polaron is bound by 198 meV, and its mass is 1.1. None of these numbers for the electrons counts as a value, since the crystal would distort.", "Holes, at Γ: the conductivity mass is 2.2, and α uses ⟨√m⟩² = 4.9. Summed over the polar modes, α is 10.46, and with a mean phonon of 54 meV the length √(ħ/2mω) is 3.8 Å. The polaron is bound by 776 meV, and its mass is 1900. With the band's anisotropy, the coupling is taken to add to the polaron's mass as α = 15.39 would in a round band. By direction and band, the masses run from about 1.8 to 64 or more, so one mass stands for them only roughly. The polaron's binding and mass are unsure, since so strongly coupled a carrier may well trap itself and hop, which a large polaron's model doesn't describe. None of these numbers for the holes counts as a value, since the crystal would distort, and since their band is so far from a parabola that the fitted conductivity mass may be far too light, and since in r²SCAN another valley at a point near k = (0, 0.16, 0.37), or a flat stretch of the band, lies within 0.05 eV of their edge, and the model leaves that out.", "The remaining notes are on the crystal's structure and ground state.", "The crystal lies 35 meV per atom above another structure of this formula, one from OQMD in space group P-3."]}, "run_times": {"this_property": ["r²SCAN DFPT Γ-point phonons, permittivity and Born charges with their ground state (12 atoms, 75 k-points, further k-points of its own for the field's response): 18 s on 16 vCPUs (AMD EPYC).", "r²SCAN single point with band energies, 3 runs (12 atoms, 75 k-points): from 7 s (bands at 30 k-points) to 9 s (bands at 56 k-points) on 4 vCPUs (AMD EPYC), summing to 24 s.", "Together these used 6.4 vCPU-minutes."]}}